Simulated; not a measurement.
{"formula": "K3Se2S", "space_group": "P-62m", "property": "electric field gradients and quadrupole couplings", "method": {"name": "r²SCAN+rVV10", "program": "dft", "known_error": "In our tests on 74 crystals, 83 quadrupole couplings of various elements lay typically 10% from the measured ones, and within 25% four times in five, though small ones can be far off."}, "notes": ["The gradients are for atoms at rest. Vzz is the tensor's principal value of largest size. A coupling is the size of eQVzz/h, for the isotope's tabulated quadrupole moment Q (Stone, IAEA, INDC(NDS)-0833, 2021). A site's number counts its element's sites in the structure's order."], "caution": "The crystal's structure or ground state is in some doubt; see the notes after the results.", "structure": {"cell": {"a": 8.679, "c": 5.96}, "sites": [["K", "3f", 0.3006, 0, 0], ["K", "3g", 0.654, 0, 0.5], ["Se", "4h", "1/3", "2/3", 0.2026], ["S", "2e", 0, 0, 0.3213]], "relaxed_in": "r²SCAN+rVV10", "starting_structure": "a calculated one from the Open Quantum Materials Database"}, "values": {"sites": {"K1": {"Vzz_1e21_V_per_m2": 0.25, "asymmetry": 0.31, "Vzz_axis": "at right angles to c", "isotope": "39K", "quadrupole_coupling_size_MHz": 0.359, "highest_NQR_line_MHz": 0.182}, "K2": {"Vzz_1e21_V_per_m2": 0.2, "asymmetry": 0.58, "Vzz_axis": "at right angles to c", "isotope": "39K", "quadrupole_coupling_size_MHz": 0.293, "highest_NQR_line_MHz": 0.154}, "Se": {"Vzz_1e21_V_per_m2": 62.6, "asymmetry": 0.0}, "S": {"Vzz_1e21_V_per_m2": 28.3, "asymmetry": 0.0, "isotope": "33S", "quadrupole_coupling_size_MHz": 47.5, "highest_NQR_line_MHz": 23.8}}}, "ground_state": {"method": "r²SCAN+rVV10", "program": "dft", "energy_above_hull_meV_per_atom": 0, "magnetic_order": "none"}, "notes_on_the_results": {"notes": ["The remaining notes are on the crystal's structure and ground state.", "At its size, the gap in r²SCAN+rVV10 is typically 20 to 40% too narrow, by our tests, and can be under half the real one."]}, "run_times": {"this_property": ["r²SCAN+rVV10 single point with electric field gradients (12 atoms, 175 k-points): 38 s on 4 vCPUs (Intel Xeon)."]}}